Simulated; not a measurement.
{"material": "amorphous C₅₉H₄₁ at 1.991 g/cm³", "family": "covalent amorphous films", "design": {"base": "C", "second": "H", "second_percent": 41, "third": null, "third_percent": 0, "fourth": null, "fourth_percent": 0, "packing": 80}, "nominal_atomic_percent": {"C": 59.0, "H": 41.0}, "method": "One cell of this glass, which learned potentials quenched from the melt and DFT then relaxed. One cell's values scatter about the glass's. Springs hindered gas molecules from forming while it was hot, and where there is Si they also hinder any O from bonding to C or H. The density is an input. So fast a quench leaves far more dangling bonds than a real film has, and the composition may really crystallise or unmix. VASP then calculated the cells in r²SCAN+rVV10 at one k-point, without spin. A cell counts as relaxed if no force is over 0.15 eV/Å. A learned potential proposes how the ions follow a strain or a field, and directions in which it slides are pinned. That can leave one cell's modulus a fifth too high. The moduli are Voigt's averages, an upper bound. Neighbours are counted within 0.4 Å of the sum of their covalent radii but not across four-membered rings, and their means are over the atoms other than hydrogen. The mean bond length averages each kind of bond's median, and leaves out bonds to hydrogen. The formation energy is from the elements' crystals and molecules, whose runs had their own cutoff and k-meshes, with no correction. The electrons' responses are plain r²SCAN's. The spectrum is of independent electrons on a finer mesh, with the empty bands raised by HSE06's shift. The index is at 633 nm, from ε∞ in a finite field, with that spectrum's dispersion. A defect's absorption can pull a cell's index below √ε∞.", "check_against_measurements": {"summary": "Against measurements on deposited films, at their measured densities, this method's mean error, and its root-mean-square error in a change, were: Young's modulus 15% high and 31% (9 cases, and 4 with no value); index 31% high and 76% (10 cases, and 7 with no value); dielectric constant κ 4% low and 23% (13 cases, and 1 with no value). Over amorphous materials of all sorts, they were 1% high and 2% for 50 bond lengths, and 1% high and 13% for 53 coordination numbers. The index did no better than predicting no change. No formation energy or thermal conductivity was compared.", "properties": {"Young's modulus": {"bar": "missed, with an error in a change of 31%, against a bar of 22% and 143% for predicting no change", "least_change_taken_as_resolved": "37%"}, "dielectric constant κ": {"bar": "missed, with an error in a change of 23%, against a bar of 15% and 40% for predicting no change", "least_change_taken_as_resolved": "27%"}, "mean bond length": {"bar": "missed, with an error in a change of 2.7% among films, against a bar of 2% and 22% for predicting no change", "least_change_taken_as_resolved": "4%"}, "mean coordination number": {"bar": "missed, with an error in a change of 13% (15% among films), against a bar of 10% and 69% for predicting no change", "least_change_taken_as_resolved": "17%"}}, "failed": {"refractive index": "an error in a change of 76%, against a bar of 3.5% and 18% for predicting no change"}}, "atoms_in_the_cell": {"C": 84, "H": 58}, "density_g_per_cm3": 1.991, "youngs_modulus_gpa": 174.963, "mean_coordination": 3.381, "mean_bond_length_angstrom": 1.453, "formation_energy_ev_per_atom": 0.131, "pressure_gpa": 11.247, "bulk_modulus_gpa": 138.616, "shear_modulus_gpa": 67.834, "hse06_gap_between_levels_at_gamma_ev": 0.535, "failures": ["It gave no response to a field. Its ε∞ was very uneven or far too large, as a level in the gap can make it, and is left out."], "structure_from_the_learned_potential": {"cubic_cell_side_angstrom": 9.62, "positions_angstrom": {"C": [[3.333, 8.701, 4.014], [1.303, 2.773, 4.178], [3.277, 9.19, 9.183], [5.665, 1.569, 4.834], [5.44, 8.317, 4.884], [6.787, 7.268, 8.092], [2.553, 2.953, 4.753], [8.639, 2.5, 0.689], [3.712, 8.421, 8.168], [2.997, 8.275, 6.961], [5.332, 0.601, 3.559], [5.465, 3.234, 0.223], [9.034, 5.977, 4.187], [5.886, 2.91, 4.122], [7.016, 1.08, 5.541], [4.16, 2.671, 9.299], [1.932, 0.142, 9.038], [4.505, 1.559, 5.777], [2.249, 6.406, 1.409], [0.494, 3.89, 3.912], [0.296, 5.011, 4.757], [0.736, 5.295, 6.104], [4.1, 7.967, 4.883], [7.526, 2.435, 7.588], [0.993, 8.614, 9.444], [8.346, 6.907, 4.928], [5.333, 2.744, 2.714], [7.745, 8.536, 0.321], [6.119, 7.259, 6.889], [7.251, 4.879, 7.849], [0.124, 6.364, 6.733], [8.013, 6.11, 0.177], [8.762, 7.158, 6.196], [8.941, 8.534, 2.813], [8.106, 7.316, 0.902], [1.821, 4.607, 6.916], [1.885, 8.551, 4.082], [6.112, 8.417, 6.124], [2.072, 3.174, 0.997], [3.242, 2.002, 5.616], [1.517, 0.389, 7.645], [3.379, 7.221, 5.981], [5.661, 3.744, 1.65], [0.468, 1.258, 7.441], [1.207, 9.107, 5.364], [8.644, 7.334, 2.187], [9.423, 1.337, 2.715], [8.158, 1.282, 0.112], [1.76, 5.166, 8.336], [8.945, 4.95, 2.028], [9.125, 3.729, 2.805], [8.424, 3.711, 9.591], [8.849, 0.118, 2.166], [1.959, 9.129, 6.656], [3.268, 5.845, 0.486], [5.548, 6.015, 6.312], [7.873, 3.716, 8.297], [3.837, 0.297, 3.336], [5.981, 8.882, 3.667], [6.758, 9.593, 6.523], [7.162, 8.501, 8.666], [3.01, 3.479, 0.1], [5.902, 1.398, 2.43], [3.254, 4.711, 6.309], [8.067, 2.078, 6.167], [7.144, 0.051, 7.876], [8.21, 0.119, 0.897], [6.416, 4.817, 6.625], [0.428, 0.734, 5.126], [8.9, 6.082, 2.783], [4.985, 5.038, 2.025], [3.965, 9.13, 0.872], [5.812, 5.812, 3.006], [9.138, 2.503, 1.984], [7.636, 1.24, 8.45], [0.536, 1.496, 3.907], [7.323, 6.057, 8.591], [3.132, 4.339, 4.838], [4.03, 5.992, 6.63], [3.387, 0.428, 1.897], [4.676, 5.948, 0.854], [9.421, 1.353, 6.221], [8.543, 4.923, 0.694], [2.836, 4.861, 9.257]], "H": [[2.532, 5.065, 4.296], [2.588, 1.64, 6.392], [0.034, 8.764, 8.977], [4.04, 1.628, 9.554], [7.59, 0.651, 4.717], [6.541, 6.41, 2.475], [4.24, 2.688, 8.208], [2.45, 6.861, 5.54], [4.033, 4.779, 2.49], [1.728, 1.016, 0.028], [6.445, 2.514, 7.402], [1.593, 7.503, 3.974], [5.608, 6.127, 5.238], [6.357, 5.196, 3.71], [1.406, 7.695, 9.062], [5.738, 4.044, 9.183], [4.107, 4.368, 4.38], [6.958, 3.074, 4.042], [1.254, 6.365, 0.99], [0.876, 8.528, 0.894], [5.799, 3.92, 6.646], [2.24, 5.728, 2.277], [6.98, 1.462, 2.549], [3.809, 3.911, 6.797], [5.038, 9.25, 0.711], [4.94, 6.962, 1.13], [7.563, 7.461, 4.459], [8.152, 2.977, 5.559], [5.165, 6.491, 3.543], [9.284, 8.529, 3.823], [5.5, 3.726, 4.7], [4.642, 0.954, 6.667], [1.361, 3.942, 1.25], [5.295, 5.706, 0.002], [2.443, 7.396, 1.802], [0.222, 1.922, 8.252], [6.733, 3.932, 1.698], [2.305, 0.302, 1.89], [3.25, 1.089, 3.801], [0.793, 4.892, 8.767], [7.055, 8.972, 3.662], [0.393, 6.654, 7.72], [3.56, 1.45, 1.616], [4.591, 7.832, 8.339], [5.689, 8.3, 2.794], [3.948, 6.09, 7.712], [3.878, 8.125, 1.256], [8.435, 8.017, 6.747], [7.096, 4.682, 5.779], [1.593, 3.538, 6.946], [5.712, 1.004, 1.445], [0.431, 8.367, 5.594], [1.807, 6.24, 8.262], [4.243, 2.696, 2.794], [1.442, 9.082, 3.252], [6.203, 2.462, 0.062], [8.153, 3.658, 3.33], [1.982, 2.249, 1.529]]}}, "structure_relaxed_by_dft": {"cubic_cell_side_angstrom": 9.62, "positions_angstrom": {"C": [[3.331, 8.699, 3.982], [1.337, 2.762, 4.16], [3.268, 9.148, 9.2], [5.679, 1.551, 4.839], [5.431, 8.292, 4.872], [6.761, 7.264, 8.085], [2.593, 2.914, 4.736], [8.677, 2.488, 0.66], [3.669, 8.35, 8.197], [2.958, 8.238, 6.97], [5.339, 0.582, 3.551], [5.482, 3.247, 0.222], [9.034, 5.96, 4.202], [5.892, 2.895, 4.126], [7.036, 1.068, 5.522], [4.207, 2.625, 9.283], [1.939, 0.159, 9.043], [4.535, 1.548, 5.801], [2.196, 6.541, 1.282], [0.533, 3.881, 3.892], [0.29, 4.989, 4.773], [0.714, 5.268, 6.126], [4.085, 7.957, 4.865], [7.524, 2.437, 7.576], [0.919, 8.681, 9.386], [8.388, 6.929, 4.933], [5.335, 2.728, 2.719], [7.718, 8.534, 0.328], [6.089, 7.258, 6.884], [7.234, 4.879, 7.845], [0.098, 6.337, 6.769], [7.995, 6.104, 0.174], [8.792, 7.182, 6.211], [8.945, 8.527, 2.807], [8.085, 7.308, 0.906], [1.801, 4.577, 6.943], [1.88, 8.582, 4.053], [6.098, 8.412, 6.114], [2.173, 3.191, 1.051], [3.274, 1.993, 5.654], [1.546, 0.437, 7.64], [3.353, 7.204, 5.967], [5.66, 3.736, 1.664], [0.495, 1.289, 7.445], [1.239, 9.154, 5.36], [8.637, 7.319, 2.19], [9.424, 1.33, 2.7], [8.157, 1.277, 0.099], [1.701, 5.093, 8.384], [8.95, 4.945, 2.02], [9.178, 3.716, 2.765], [8.432, 3.716, 9.57], [8.838, 0.114, 2.164], [1.972, 9.136, 6.655], [3.245, 5.858, 0.471], [5.516, 6.001, 6.305], [7.87, 3.714, 8.289], [3.844, 0.312, 3.331], [5.981, 8.861, 3.645], [6.768, 9.58, 6.509], [7.141, 8.496, 8.66], [3.078, 3.457, 0.103], [5.91, 1.388, 2.43], [3.235, 4.692, 6.334], [8.067, 2.095, 6.151], [7.135, 0.043, 7.868], [8.184, 0.115, 0.898], [6.383, 4.802, 6.632], [0.439, 0.778, 5.138], [8.892, 6.062, 2.785], [4.968, 5.012, 2.079], [3.994, 9.132, 0.875], [5.834, 5.766, 3.047], [9.198, 2.498, 1.933], [7.639, 1.234, 8.439], [0.51, 1.514, 3.891], [7.291, 6.049, 8.589], [3.146, 4.318, 4.86], [4.005, 5.98, 6.629], [3.409, 0.443, 1.889], [4.641, 5.938, 0.942], [9.432, 1.396, 6.211], [8.539, 4.922, 0.68], [2.846, 4.848, 9.27]], "H": [[2.541, 5.036, 4.306], [2.637, 1.735, 6.494], [9.609, 8.918, 8.894], [4.117, 1.58, 9.546], [7.618, 0.646, 4.697], [6.567, 6.337, 2.489], [4.287, 2.643, 8.191], [2.429, 6.846, 5.509], [4.021, 4.744, 2.552], [1.765, 1.038, 0.042], [6.441, 2.513, 7.39], [1.563, 7.541, 3.944], [5.58, 6.103, 5.232], [6.381, 5.146, 3.751], [1.284, 7.745, 8.987], [5.698, 4.101, 9.21], [4.134, 4.38, 4.422], [6.966, 3.068, 4.039], [1.2, 6.372, 0.892], [0.775, 8.582, 0.832], [5.747, 3.913, 6.698], [2.235, 5.989, 2.244], [6.99, 1.459, 2.543], [3.8, 3.903, 6.836], [5.062, 9.273, 0.681], [4.865, 6.948, 1.271], [7.638, 7.519, 4.451], [8.117, 2.996, 5.538], [5.208, 6.468, 3.581], [9.313, 8.51, 3.809], [5.505, 3.704, 4.718], [4.692, 0.964, 6.707], [1.514, 3.988, 1.365], [5.315, 5.776, 0.105], [2.307, 7.587, 1.546], [0.248, 1.957, 8.255], [6.732, 3.936, 1.721], [2.324, 0.313, 1.872], [3.264, 1.121, 3.798], [0.741, 4.75, 8.779], [7.055, 8.946, 3.652], [0.311, 6.566, 7.789], [3.58, 1.464, 1.602], [4.544, 7.749, 8.363], [5.708, 8.278, 2.764], [3.916, 6.096, 7.709], [3.93, 8.139, 1.3], [8.452, 8.041, 6.759], [7.05, 4.617, 5.782], [1.584, 3.5, 6.96], [5.718, 0.999, 1.442], [0.438, 8.41, 5.56], [1.7, 6.175, 8.333], [4.245, 2.673, 2.793], [1.449, 9.133, 3.225], [6.266, 2.525, 0.044], [8.204, 3.56, 3.285], [2.022, 2.246, 1.536]]}}, "run_times": ["melt and quenches on learned NEPs in LAMMPS, and an anneal on PET-MAD-S 1.6, 6 runs (141 to 142 atoms): 5,806 to 9,908 s each on 4 vCPUs (AMD EPYC, Intel Xeon).", "r²SCAN+rVV10 relaxation in VASP, 5 runs (141 to 142 atoms): 547 to 2,026 s each on 16 vCPUs (AMD EPYC).", "r²SCAN response to a field in VASP, with no result, 2 runs: 51 to 62 s each on 16 vCPUs (AMD EPYC).", "r²SCAN+rVV10 elastic constants in VASP, 5 runs (141 to 142 atoms): 725 to 1,392 s each on 16 vCPUs (AMD EPYC).", "HSE06 levels in VASP, 3 runs (141 to 142 atoms): 95 to 438 s each on 16 vCPUs (AMD EPYC).", "r²SCAN optical spectrum in VASP, 3 runs (141 to 142 atoms): 394 to 512 s each on 16 vCPUs (AMD EPYC).", "r²SCAN response to a field in VASP (142 atoms): 2,065 s on 16 vCPUs (AMD EPYC).", "r²SCAN+rVV10 force constants in VASP (142 atoms): 417 s on 16 vCPUs (Intel Xeon)."]}